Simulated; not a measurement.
{"material": "amorphous La₀.₈Tm₀.₂O₁.₅ on SiGe", "family": "amorphous insulators on silicon, germanium and other cubic channels", "design": {"channel": "SiGe", "host": "La", "guest": "Tm", "share": 0.2, "nitrogen": 0}, "what": "one cell of amorphous La₀.₈Tm₀.₂O₁.₅", "formula": "La29Tm7O54", "method": "Quenched from the melt with the learned potential PET-MAD, which also gave the vibrations, and relaxed with its cell in r²SCAN (our DFT code). The gap with vibrations is from one snapshot, so its difference from the gap at rest is noisy. A gap is at Γ. It passes over one filled level for every 20 anions, and up to as many empty ones that are spread over fewer than ten atoms. The optical permittivity is from r²SCAN in VASP.", "check_against_measurements": {"summary": "This method failed its check, against internal photoemission from one group on 12 channels and photoemission from seven groups on silicon. Between channels, a change in the insulator's conduction edge over the channel's valence edge was 0.68 eV off (root mean square), where 0.5 was allowed and predicting no change gives 0.70. A change of insulator was 0.69 eV off for electrons, against 0.64, and 0.87 for holes, against 0.92. Without silica, both were about twice as far off as predicting no change. Against internal photoemission, the conduction edges of insulators other than silica lay 0.5 eV too low on silicon, on average, and 0.5 eV too high on germanium. Barriers for holes were 0.7 eV too high on average, and Al₂O₃'s and HfO₂'s on silicon 0.9 to 2.3 eV too high. Nine of the alloy channels weren't compared, SiGe among them. The channel's gap, which the barrier for electrons subtracts, is unchecked, as are the density, the permittivity and the bonds.", "properties": {}}, "known_limit": "Where our DFT code holds a lanthanide's 4f shell in the core, it uses pslibrary's PAW files with an added f projector. That projector was set by agreement with VASP, so a repeat in VASP isn't wholly independent.", "caveats": ["The learned potential treated Tm as Lu. DFT has Tm with its 4f shell in the core, so the edges leave out any 4f levels.", "By our own rule, a cell is partly crystallised if its cations' strongest Bragg peak is over half a perfect crystal's. Glassy ones have 0.15 to 0.4 of it, and some lie between.", "The hybrid's gaps of these glasses can miss those of real films by about 2 eV either way. Silica's is 9.9 eV against a measured 8.9 (Afanas'ev and Stesmans, 2000)."], "quench_ps": 13.8, "partly_crystallised": true, "density_g_cm3": 6.477, "optical_permittivity_zz": 4.045, "gap_ev": {"r2scan": 3.846, "hse06": 4.85, "dielectric_dependent_pbe0": 5.562, "dielectric_dependent_pbe0_with_vibrations": 5.535}, "cations": {"La": {"anions_around": 6.207, "median_bond_angstrom": 2.45}, "Tm": {"anions_around": 6.0, "median_bond_angstrom": 2.209}}, "largest_force_left_ev_angstrom": 0.057, "structure_from_learned_potential": {"lattice_angstrom": [[11.57, 0.0, 0.0], [0.0, 11.57, 0.0], [0.0, 0.0, 11.57]], "sites_fractional": [["La", 0.0037, 0.1481, 0.3465], ["Tm", 0.4779, 0.1425, 0.9673], ["Tm", 0.4679, 0.4475, 0.2536], ["La", 0.4955, 0.1044, 0.5936], ["O", 0.0891, 0.3665, 0.3865], ["La", 0.2295, 0.6525, 0.3977], ["La", 0.7345, 0.6179, 0.4144], ["La", 0.4985, 0.4431, 0.5872], ["O", 0.0272, 0.951, 0.5571], ["La", 0.9947, 0.7524, 0.5836], ["O", 0.3508, 0.2772, 0.9396], ["O", 0.3528, 0.0079, 0.9083], ["La", 0.2507, 0.2795, 0.1195], ["Tm", 0.4642, 0.1556, 0.2708], ["O", 0.3469, 0.462, 0.0977], ["O", 0.3154, 0.0226, 0.6581], ["O", 0.5147, 0.1512, 0.7818], ["La", 0.8039, 0.5412, 0.7383], ["O", 0.3899, 0.6184, 0.2785], ["O", 0.1243, 0.6178, 0.2036], ["La", 0.7563, 0.613, 0.0583], ["O", 0.5828, 0.8691, 0.8123], ["La", 0.9939, 0.4621, 0.2406], ["O", 0.6083, 0.7578, 0.0235], ["O", 0.9021, 0.5453, 0.9323], ["Tm", 0.5214, 0.7153, 0.1925], ["Tm", 0.2657, 0.9552, 0.1956], ["O", 0.8421, 0.747, 0.7729], ["La", 0.2317, 0.5634, 0.7172], ["La", 0.7263, 0.943, 0.3564], ["O", 0.8022, 0.028, 0.7608], ["La", 0.2786, 0.2113, 0.7638], ["O", 0.653, 0.0013, 0.5314], ["La", 0.7528, 0.9204, 0.9483], ["O", 0.8841, 0.3418, 0.7571], ["O", 0.0286, 0.659, 0.4175], ["La", 0.2637, 0.6465, 0.0701], ["La", 0.7168, 0.2156, 0.7759], ["O", 0.4217, 0.5027, 0.7713], ["La", 0.9992, 0.3862, 0.5763], ["O", 0.8542, 0.0828, 0.0161], ["O", 0.1543, 0.5819, 0.9076], ["O", 0.9107, 0.9759, 0.2881], ["O", 0.1313, 0.8589, 0.081], ["O", 0.3678, 0.028, 0.3635], ["O", 0.3628, 0.7468, 0.8896], ["O", 0.136, 0.1017, 0.1861], ["O", 0.3734, 0.1003, 0.1263], ["O", 0.16, 0.3733, 0.716], ["O", 0.5802, 0.543, 0.1388], ["La", 0.7296, 0.1987, 0.1243], ["La", 0.0483, 0.0389, 0.0052], ["O", 0.0959, 0.1684, 0.8526], ["La", 0.5369, 0.6706, 0.8099], ["O", 0.5899, 0.4483, 0.3991], ["O", 0.642, 0.7707, 0.3073], ["O", 0.3818, 0.2716, 0.5874], ["O", 0.387, 0.8257, 0.1312], ["O", 0.1842, 0.8483, 0.3291], ["O", 0.6584, 0.5322, 0.8852], ["O", 0.6407, 0.264, 0.9511], ["La", 0.2191, 0.9731, 0.489], ["O", 0.898, 0.2062, 0.5242], ["O", 0.6318, 0.6256, 0.6323], ["O", 0.2997, 0.4944, 0.5197], ["O", 0.6279, 0.2813, 0.6051], ["O", 0.6456, 0.134, 0.3069], ["O", 0.8079, 0.7918, 0.4914], ["O", 0.5285, 0.291, 0.1489], ["O", 0.212, 0.7546, 0.6074], ["La", 0.0022, 0.724, 0.9028], ["La", 0.0354, 0.3947, 0.892], ["O", 0.0684, 0.3542, 0.084], ["O", 0.3528, 0.3018, 0.3125], ["O", 0.1476, 0.1684, 0.5144], ["La", 0.9843, 0.0854, 0.6857], ["La", 0.7156, 0.8646, 0.6585], ["La", 0.2537, 0.8846, 0.7861], ["Tm", 0.2533, 0.3166, 0.4642], ["La", 0.735, 0.292, 0.4341], ["O", 0.8631, 0.281, 0.2662], ["O", 0.826, 0.4661, 0.5193], ["O", 0.0578, 0.9142, 0.8269], ["O", 0.0125, 0.5727, 0.6905], ["La", 0.5048, 0.4195, 0.9719], ["O", 0.8478, 0.6015, 0.2406], ["O", 0.8792, 0.7883, 0.0486], ["Tm", 0.4709, 0.883, 0.9773], ["La", 0.9995, 0.7882, 0.2373], ["O", 0.6015, 0.0186, 0.0358]]}, "structure_after_r2scan": {"lattice_angstrom": [[11.846, -0.154, -0.106], [-0.154, 11.431, -0.396], [-0.106, -0.396, 11.518]], "sites_fractional": [["La", 0.0003, 0.1644, 0.3212], ["Tm", 0.4786, 0.1437, 0.9556], ["Tm", 0.4688, 0.4511, 0.2535], ["La", 0.4901, 0.102, 0.5721], ["O", 0.0966, 0.364, 0.3634], ["La", 0.2302, 0.647, 0.4062], ["La", 0.7323, 0.6205, 0.4138], ["La", 0.4972, 0.4441, 0.5824], ["O", 0.0516, 0.9474, 0.5977], ["La", 0.9999, 0.749, 0.598], ["O", 0.3504, 0.2734, 0.9341], ["O", 0.3606, 0.0038, 0.8944], ["La", 0.2522, 0.2764, 0.1109], ["Tm", 0.4659, 0.1528, 0.2597], ["O", 0.3503, 0.4651, 0.0974], ["O", 0.3172, 0.0262, 0.6442], ["O", 0.5073, 0.1559, 0.7681], ["La", 0.7982, 0.5323, 0.7417], ["O", 0.3969, 0.6238, 0.2916], ["O", 0.1232, 0.6169, 0.2119], ["La", 0.7546, 0.617, 0.0633], ["O", 0.5865, 0.872, 0.8197], ["La", 0.9921, 0.4628, 0.2278], ["O", 0.6017, 0.7617, 0.0299], ["O", 0.9002, 0.5317, 0.9518], ["Tm", 0.5202, 0.7232, 0.2012], ["Tm", 0.2598, 0.9522, 0.193], ["O", 0.8226, 0.7427, 0.7987], ["La", 0.2419, 0.5653, 0.7288], ["La", 0.7408, 0.9536, 0.375], ["O", 0.8167, 0.0314, 0.7694], ["La", 0.2814, 0.2177, 0.7505], ["O", 0.6659, 0.0137, 0.5525], ["La", 0.7496, 0.9141, 0.9598], ["O", 0.8808, 0.331, 0.7484], ["O", 0.0402, 0.605, 0.4554], ["La", 0.2588, 0.6445, 0.0777], ["La", 0.7074, 0.2059, 0.7656], ["O", 0.4228, 0.4953, 0.7732], ["La", 0.0066, 0.4209, 0.5545], ["O", 0.8592, 0.0754, 0.0436], ["O", 0.1541, 0.5725, 0.9136], ["O", 0.9256, 0.9713, 0.3166], ["O", 0.1279, 0.8438, 0.084], ["O", 0.3642, 0.0403, 0.3635], ["O", 0.3599, 0.7446, 0.8725], ["O", 0.1367, 0.0963, 0.1736], ["O", 0.3716, 0.085, 0.116], ["O", 0.1537, 0.3752, 0.7037], ["O", 0.5821, 0.5493, 0.147], ["La", 0.7217, 0.2017, 0.1202], ["La", 0.0433, 0.0378, 0.989], ["O", 0.0971, 0.1641, 0.8373], ["La", 0.5418, 0.6722, 0.8137], ["O", 0.5922, 0.4498, 0.3981], ["O", 0.6455, 0.7823, 0.3196], ["O", 0.3784, 0.2682, 0.5759], ["O", 0.3824, 0.8215, 0.1318], ["O", 0.1819, 0.8442, 0.3297], ["O", 0.6559, 0.5298, 0.8861], ["O", 0.6436, 0.2658, 0.945], ["La", 0.2053, 0.9867, 0.4808], ["O", 0.899, 0.2142, 0.5016], ["O", 0.6291, 0.6265, 0.6343], ["O", 0.3001, 0.4928, 0.5202], ["O", 0.6243, 0.2899, 0.6012], ["O", 0.6446, 0.1318, 0.3094], ["O", 0.8196, 0.7923, 0.5042], ["O", 0.5227, 0.2867, 0.1392], ["O", 0.2128, 0.7378, 0.61], ["La", 0.0018, 0.7135, 0.9131], ["La", 0.0332, 0.3898, 0.8831], ["O", 0.073, 0.3426, 0.0748], ["O", 0.3558, 0.3024, 0.304], ["O", 0.1348, 0.1727, 0.4973], ["La", 0.9765, 0.1166, 0.6652], ["La", 0.7201, 0.8644, 0.6699], ["La", 0.2505, 0.8881, 0.7714], ["Tm", 0.2525, 0.3143, 0.4525], ["La", 0.7348, 0.2969, 0.4355], ["O", 0.8543, 0.2966, 0.2594], ["O", 0.8232, 0.4784, 0.5263], ["O", 0.0659, 0.8855, 0.8412], ["O", 0.0035, 0.5815, 0.7131], ["La", 0.5052, 0.4213, 0.9681], ["O", 0.8541, 0.6119, 0.2463], ["O", 0.8755, 0.7913, 0.0594], ["Tm", 0.4635, 0.8854, 0.9814], ["La", 0.9997, 0.793, 0.2331], ["O", 0.5989, 0.0276, 0.0366]]}, "run_times": ["r²SCAN and HSE06 on the channel's crystal in our DFT code (8 atoms): 40 s on 16 vCPUs (AMD EPYC).", "melt, quench and vibrations of the glass with PET-MAD, 6 runs (90 atoms): 1,223 to 1,494 s each on 4 vCPUs (AMD EPYC).", "r²SCAN relaxation of the glass in our DFT code, 6 runs (90 atoms): 175 to 708 s each on 16 vCPUs (AMD EPYC, Intel Xeon).", "levels of the glass in our DFT code, once with HSE06 and twice with dielectric-dependent PBE0, 6 runs (90 atoms): 217 to 317 s each on 16 vCPUs (AMD EPYC).", "melt and quench of the insulator on the channel with PET-MAD, 10 runs (204 atoms): 472 to 1,075 s each on 16 vCPUs (AMD EPYC, Intel Xeon).", "r²SCAN relaxation of the stack in our DFT code, 10 runs (204 atoms): 181 to 524 s each on 16 vCPUs (AMD EPYC, Intel Xeon)."]}